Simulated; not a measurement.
{"formula": "LiBr", "space_group": "Fm-3m", "property": "the elastic constants, and the bulk, shear and Young's moduli, in HSE06", "method": {"name": "small strains in HSE06, starting from the crystal as relaxed in HSE06", "program": "dft", "run_in": "HSE06", "as_run": ["The DFT code strained the relaxed crystal in HSE06. Its stresses are corrected for a coarse k-mesh by runs of r²SCAN."], "in_general": "The crystal is relaxed in HSE06, with D3 dispersion if its ground state is in HSE06+D3 or has layers, chains or molecules, and strained slightly along each independent direction, in its magnetic order. Each cell's atoms are relaxed on a coarse k-mesh, and r²SCAN's change of stress on a fine one corrects for that, except in magnetic, correlated or nearly gapless insulators. The moduli are Hill's means at 0 K. The DFT code relaxes the crystal and each strained cell's atoms, and gives the stresses. Our own scripts combine them and fit the constants."}, "notes": ["The DFT code strained the relaxed crystal in HSE06. Its stresses are corrected for a coarse k-mesh by runs of r²SCAN."], "structure": {"cell": {"a": 5.481}, "sites": [["Li", "4a", 0, 0, 0], ["Br", "4b", 0.5, 0.5, 0.5]], "relaxed_in": "HSE06", "starting_structure": "a measured one from the Crystallography Open Database"}, "values": {"bulk_modulus_in_HSE06_in_GPa": 27, "shear_modulus_in_HSE06_in_GPa": 17, "Young's_modulus_in_HSE06_in_GPa": 42}, "notes_on_the_results": {"notes": ["Elastic constants in GPa (atoms relaxed under strains of about 1%): C₁₁ = 44.0, C₁₂ = 17.9, C₄₄ = 20.5.", "A polycrystal, by Hill's mean: bulk modulus 26.6 GPa, shear modulus 17.1 GPa, Young's modulus 42.3 GPa, Poisson's ratio 0.23.", "Held at the hybrid's lattice and not its own, and with its atoms relaxed, r²SCAN gives a bulk modulus of 27.9 GPa and a shear modulus of 18.5 GPa."]}, "run_times": {"this_calculation": ["r²SCAN relaxation in a fixed cell for the elastic constants, 3 runs (2 atoms, 432 k-points, 1 step): 1 to 2 s each on 4 vCPUs (Intel Xeon), summing to 5 s.", "HSE06 relaxation in a fixed cell for the elastic constants, 2 runs (2 atoms, 4×4×4 k-mesh, 1 step): 2 s each on 16 vCPUs (Intel Xeon).", "r²SCAN single point for the elastic constants, 4 runs (2 atoms): from 1 s (4×4×4 k-mesh) to 3 s (432 k-points) on 4 vCPUs (Intel Xeon), summing to 6 s.", "Together these used 1.8 vCPU-minutes."]}}